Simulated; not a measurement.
{"material": "amorphous Si₅₇B₄₃ oxide", "nominal_atomic_percent": {"B": 15.44, "O": 64.09, "Si": 20.47}, "how_its_cells_were_made": "The learned potential PET-MAD-S 1.6 cooled 6 melts of about 103 atoms (starting temperature 4400 to 4500 K) at 120 K/ps, with its pressure corrected to DFT's, to 45% of their starting temperature, and then to 300 K in a few ps. VASP, in r²SCAN+rVV10 without spin, then relaxed each glass's atoms and volume at 0 K. Springs kept the hot anions from pairing. So fast a quench leaves more disorder than a real glass has, and the composition may really crystallise or unmix.", "cell": "Number 3 of 6. One cell's values scatter about the glass's.", "atoms_in_the_cell": {"B": 16, "O": 66, "Si": 21}, "structure": {"method": "A learned potential's quench, last relaxed in r²SCAN+rVV10 by our DFT code.", "cubic_cell_side_angstrom": 11.266, "positions_angstrom": {"B": [[9.17, 7.96, 6.88], [0.86, 1.69, 9.78], [5.29, 4.46, 2.84], [2.94, 3.69, 3.38], [10.16, 2.59, 3.5], [7.22, 4.33, 8.87], [8.44, 0.23, 10.88], [10.9, 6.61, 3.8], [0.5, 10.99, 5.45], [10.58, 9.91, 7.39], [0.67, 10.36, 9.26], [7.32, 4.59, 1.24], [4.81, 0.99, 3.17], [4.94, 4.7, 10.15], [8.87, 4.78, 0.3], [9.23, 0.79, 2.07]], "O": [[2.01, 7.96, 0.19], [0.66, 9.15, 2.18], [8.58, 4.01, 1.45], [4.99, 10.59, 0.36], [2.1, 7.03, 8.89], [9.42, 2.43, 4.66], [3.22, 4.72, 8.06], [9.45, 1.89, 7.32], [6.09, 0.96, 2.64], [5.56, 5.44, 3.75], [9.95, 4.86, 10.8], [0.71, 4.08, 0.98], [4.84, 6.01, 10.53], [11.17, 2.55, 10.25], [1.11, 4.84, 9.77], [7.86, 7.66, 6.75], [10.45, 7.9, 3.93], [6.49, 10.58, 4.65], [2.4, 10.46, 0.75], [5.16, 3.03, 7.05], [10.13, 1.73, 2.45], [8.54, 0.1, 3.03], [4.6, 1.54, 9.09], [10.83, 9.72, 8.71], [10.1, 6.98, 7.1], [7.48, 10.53, 10.89], [3.95, 3.82, 10.47], [0.54, 0.38, 9.65], [7.49, 5.32, 7.98], [4.02, 9.8, 4.94], [9.8, 4.37, 6.54], [3.49, 1.51, 0.18], [0.89, 5.39, 7.21], [3.24, 8.69, 2.54], [6.73, 9.71, 2.1], [0.35, 2.59, 5.97], [8.78, 0.84, 9.7], [5.71, 6.31, 6.28], [1.6, 0.48, 5.18], [1.81, 9.64, 9.42], [0.15, 10.79, 6.75], [4.05, 8.43, 9.84], [2.76, 2.52, 6.6], [4.64, 1.12, 4.52], [1.65, 8.64, 4.58], [9.56, 9.26, 6.77], [8.16, 3.36, 9.1], [3.78, 4.74, 5.52], [6.12, 7.43, 8.68], [11.12, 5.87, 4.91], [2.08, 2.2, 9.41], [2.18, 4.75, 2.98], [3.75, 0.53, 2.47], [4.99, 0.2, 6.84], [11.02, 3.64, 3.42], [11.21, 6.09, 2.58], [7.64, 5.44, 0.15], [9.12, 0.6, 0.73], [6.98, 1.36, 7.89], [11.06, 10.43, 4.41], [6.21, 8.25, 11.22], [2.33, 2.66, 4.04], [6.14, 4.31, 1.77], [4.25, 3.58, 2.96], [3.86, 7.23, 4.65], [6.02, 4.19, 9.5]], "Si": [[4.74, 5.96, 5.06], [5.04, 11.01, 5.29], [5.34, 7.5, 10.08], [1.84, 5.49, 8.5], [3.73, 3.77, 6.82], [5.41, 1.53, 7.69], [0.63, 4.61, 2.49], [10.76, 5.66, 6.47], [6.36, 9.76, 0.52], [6.99, 10.94, 3.14], [8.37, 1.86, 8.53], [0.3, 9.06, 3.75], [1.76, 2.07, 5.42], [3.7, 0.12, 0.91], [2.45, 8.24, 9.9], [10.03, 2.82, 6.13], [6.79, 6.67, 7.43], [3.56, 2.3, 10.06], [2.08, 9.02, 1.42], [3.23, 8.62, 4.17], [0.12, 4.07, 10.76]]}}, "density": {"method": "The volume that VASP's r²SCAN+rVV10 gave after the learned potential's quench.", "known_error": "It was 4% from the measured density (root mean square) in 45 oxide glasses and dense films.", "g_per_cm3": 2.11}, "thermal_conductivity": {"method": "Calculated by the harmonic theory of Allen and Feldman, in r²SCAN+rVV10 without spin, by our plane-wave PAW DFT code. That relaxed the cell's atoms again at its volume, to 0.003 eV/Å, and found its force constants by perturbation theory, at 500 eV and Γ. They were interpolated to 4×4×4 wavevectors, with the long-ranged forces of the Born charges. A mode's diffusivity sums its couplings to the others by the heat flux, and we gave that sum's delta function a Gaussian's standard deviation of 1.7 meV, which is four spacings of the lower half of the modes. The modes have Bose–Einstein statistics, and the structure is frozen at every temperature. Anharmonicity, the long free paths of sound waves, any electrons' heat and a film's interfaces are left out.", "known_error": "It usually reads low, and it failed its check on films. For about 55 bulk oxide glasses at room temperature, it gave a median 0.8 of the measured value, and 0.65 to 1.1 for eight in ten. About a quarter of those were measured as diffusivities, which we multiplied by our own heat capacities. For 19 oxide and nitride films the median was 0.8 too, but that range was 0.5 to 1.6, and it predicted the changes between one laboratory's films no better than assuming none. In–Zn and In–Ga–Zn oxides read 0.45 to 0.75, and no oxide of Hf or Zr could be checked. Other temperatures are nearly unchecked, and the cold values can be much lower still, as Si₃N₄'s was at 100 K.", "at_300_k_w_per_m_k": 0.84, "along_x_y_and_z_at_300_k_w_per_m_k": [0.789, 0.857, 0.874], "by_temperature_w_per_m_k": {"100 K": 0.432, "150 K": 0.586, "200 K": 0.696, "250 K": 0.777, "300 K": 0.84, "400 K": 0.931, "500 K": 0.992, "600 K": 1.03}}, "dielectric_response": {"method": "Perturbation theory in r²SCAN+rVV10 by our DFT code, on a shifted 2×2×2 mesh, with the ions' part from the harmonic modes at Γ. One soft mode can dominate that part in a cell.", "known_error": "These weren't themselves checked against measurements. In 356 oxide cells both constants were a median 2% above those of a method in VASP, whose static constant erred by about 25% against measured oxides. That one was 1.6 to 1.8 times too high for five of nine films with much La or Zr, and only 0.4 to 0.6 of the four highest measured constants, those of Nb₂O₅, SrTa₂O₆, LaLuO₃ and a bismuth borate.", "electronic_dielectric_constant": 2.16, "static_dielectric_constant": 3.67, "mean_born_charges_e": {"B": 2.25, "O": -1.58, "Si": 3.26}}, "run_times": ["r²SCAN+rVV10 relaxation, perturbation theory with a field and Allen–Feldman sums in our DFT code (103 atoms): 393 s on 16 vCPUs (AMD EPYC)."]}